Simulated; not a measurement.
{"formula": "Tl2Ni(H2P2O7)2·2H2O", "space_group": "P-1", "property": "lattice thermal conductivity", "of": {"temperature_K": 600}, "method": {"name": "the phonons' Boltzmann equation with three-phonon, four-phonon and isotope scattering but none by spins, and wave-like tunnelling between branches, on forces from r²SCAN+U+rVV10", "program": "The DFT code, phono3py 4.13 and FourPhonon 1.3, with our own scripts for the force constants", "known_error": "In our tests near 300 K, some in PBEsol, crystals that were too anharmonic for this method or had imaginary modes came out at 0.3 to 4 times the measured value."}, "notes": ["The crystal is taken as perfectly ordered, and any mixing of its elements on one kind of site, as in a solid solution, would usually lower the conductivity, and greatly if their masses differ widely.", "The forces are those of the ferromagnetic state that was calculated, at 0 K. Heat that the spins carry is left out, and so is their scattering of phonons. That scattering would lower the lattice's part, above all where the spins are disordered. In our test at 300 K, MnF₂, MnO and MnTe, and NiO and Fe₂O₃ with a U, came out at 0.7 to 1.4 times their measured conductivities, but Cr₂O₃ at 3.4 times.", "Wavevectors q are in the reciprocal axes of the conventional cell.", "The vibrations are calculated without spin–orbit coupling, which can shift them with such heavy atoms.", "The remaining notes are on the crystal's structure and ground state.", "In our tests on oxides of divalent Mn or Ni, the gap in r²SCAN with a U was mostly too narrow, by up to 1.8 eV.", "With spin–orbit coupling a gap in r²SCAN+U+rVV10 is usually too narrow, so it needn't be nearer the real one than the gap without.", "r²SCAN+U+rVV10 can choose the wrong magnetic order, or give one to a crystal that really has none."], "caution": "Some of these results are doubtful; see the notes after them.", "values": {"conductivity_W_per_m_K": null}, "structure": {"cell": {"a": 6.87, "b": 7.221, "c": 7.588, "alpha": 80.85, "beta": 70.3, "gamma": 85.49}, "sites": [["Tl", "2i", 0.4102, 0.7844, 0.1981], ["Ni", "1a", 0, 0, 0], ["H", "2i", 0.1117, 0.3312, 0.803], ["H", "2i", 0.1097, 0.1931, 0.6603], ["H", "2i", 0.2406, 0.4681, 0.0513], ["H", "2i", 0.4118, 0.2279, 0.4342], ["P", "2i", 0.1488, 0.2286, 0.2713], ["P", "2i", 0.2689, 0.7027, 0.7372], ["O", "2i", 0.0406, 0.2244, 0.7886], ["O", "2i", 0.0946, 0.7324, 0.6346], ["O", "2i", 0.1842, 0.1104, 0.1162], ["O", "2i", 0.2368, 0.51, 0.8527], ["O", "2i", 0.2238, 0.1455, 0.432], ["O", "2i", 0.2496, 0.4238, 0.184], ["O", "2i", 0.2627, 0.8629, 0.8436], ["O", "2i", 0.4651, 0.7058, 0.558]], "relaxed_in": "r²SCAN+U+rVV10 (U = 2.4 eV on Ni)", "starting_structure": "a calculated one from the Materials Project"}, "ground_state": {"method": "r²SCAN+U+rVV10", "program": "dft", "energy_above_hull_meV_per_atom": 0, "magnetic_order": "ferromagnetic", "kind_of_order_is_decided_in_this_method": false}, "notes_on_the_results": {"notes": ["The conductivity isn't settled, since the calculation gives its phonons a mean width of 18.2% of their frequencies, counting none as over 100%, which is too wide for the method, whose limit is 8%. That width may be the method's error, since the crystal has stiff bonds, with phonons up to 3428 cm⁻¹, and where such bonds swing, as in a molecular ion, this method can overstate four-phonon scattering. Without four-phonon scattering, whose calculated rates are unsure once they are so high, the mean width would be 6.3%. The fitted force constants give no imaginary phonon.", "The solution itself came to 1.17 W/(m K), as a mean over directions. That and the figures below may be far off, and count as no values. In our tests, crystals that were too anharmonic mostly came out at 0.4 to 0.9 times their measured conductivities, but CuI at 4 times. The force constants were fitted to the forces in 142 randomly displaced supercells, with Born charges found by perturbation theory with PBEsol+U, on the crystal as relaxed in that, with a U of 6.2 eV on Ni.", "By direction, the solution came to 1.25 W/(m K) along a, 1.04 along b and 1.39 along c, and its principal values are 0.83, 1.16 and 1.51. The lowest lies 42° from b.", "The heat capacity is 2.79 MJ/(m³ K). In displacements as large as classical thermal motion's, the cubic forces are 21% of the harmonic ones. The strongest bonds set that figure, which says little of a loosely held atom. Over all the modes, most of which carry little heat, the phonons' widths are on average 18.2% of their frequencies, and would be 6.3% without four-phonon scattering. Four-phonon collisions make 42% of the scattering of those that carry the heat.", "Half of the heat is carried by phonons below 64 cm⁻¹, and nine tenths below 485, in a spectrum that reaches 3428 and whose widest gap runs from 1654 to 2516. Half is carried by free paths of over 0.48 nm, in modes that hold 4.1% of the heat capacity. Half is carried by phonons that are faster than 1.3 km/s, and half by those that live longer than 0.37 ps. These medians follow whichever modes still carry the heat, so more scattering can raise them.", "By frequency, in steps of 100 cm⁻¹ from zero, the shares of the heat are 60, 12, 7, 7, 5, 3, 0, 0, 0 and 1%, with 5% above 1000. By branch, counted from the lowest at each wavevector, the first 6 carry 21, 14, 5, 4, 1 and 1%, and the other 87 together 54%.", "These are the 8 modes with the largest shares of the heat on this mesh of 175 wavevectors, each with its number of equivalent wavevectors, its frequency, speed and lifetime, and their joint share: branch 1 at q = (0, 1/5, 0), ×2, 12 cm⁻¹, 2.8 km/s, 3.2 ps, 4.4%; branch 2 at q = (0, 1/5, 0), ×2, 16 cm⁻¹, 1.5 km/s, 6.0 ps, 2.4%; branch 1 at q = (1/7, 0, 0), ×2, 9 cm⁻¹, 1.8 km/s, 6.3 ps, 2.3%; branch 1 at q = (1/7, 1/5, 0), ×2, 20 cm⁻¹, 1.5 km/s, 5.7 ps, 1.8%; branch 2 at q = (1/7, 0, 0), ×2, 14 cm⁻¹, 2.0 km/s, 3.6 ps, 1.7%; branch 1 at q = (1/7, 0, 1/5), ×2, 16 cm⁻¹, 1.6 km/s, 3.9 ps, 1.6%; branch 1 at q = (0, 1/5, 1/5), ×2, 18 cm⁻¹, 1.9 km/s, 2.8 ps, 1.5%; branch 2 at q = (0, 0, 1/5), ×2, 14 cm⁻¹, 1.1 km/s, 7.0 ps, 1.4%. The modes nearest Γ also stand for the longer waves that the mesh misses, so their shares, and those of the lowest frequencies, depend on the mesh. The four-phonon rates are sampled at random, so the lifetime and share of a mode that is scattered mostly that way can be far off.", "It would be 15% higher without four-phonon scattering, the same with one isotope of each element, and the same by relaxation times, which treat every collision as resisting the flow. Tunnelling between modes gives 86% of it, or 1.0 W/(m K), which is left out of the shares of the heat above. In grains of 100 nm, whose walls scatter every phonon, it is 1.16 W/(m K), or 99% as much. That includes 1.0 W/(m K) of tunnelling, which was calculated again with the walls' scattering added to the modes' widths. Of the heat in those grains, tunnelling aside, half is carried below 68 cm⁻¹ and nine tenths below 487, and the lowest three branches carry 39%. With tunnelling, the conductivity within such a grain is 1.24 W/(m K) along a, 1.04 along b and 1.39 along c. Tunnelling isn't calculated again for the mean values without four-phonon scattering and with one isotope of each element, but is held at 1.0 W/(m K).", "By the fitted force constants, the lowest optical mode at Γ is 32 cm⁻¹, moving the atoms mostly along a, with 97% of its kinetic energy on Tl; and the lowest mode of the waves that double the cell, at q = (0, 0, 1/2), is 17 cm⁻¹, with 53% of its kinetic energy on Tl, 27% on O and 12% on P. Under 40 cm⁻¹ the fit can be off by tens of cm⁻¹, and can hide a weak instability. A mode can be low because its atoms are heavy, so these shares needn't show which atom is held most loosely.", "At 600 K its phonons are strongly damped. Heat then also shifts their frequencies, which is left out, and can change the value by a third or more. The widths and the four-phonon share may be too high, and the conductivity too low, since the crystal has stiff bonds, with phonons up to 3428 cm⁻¹, and where such bonds swing, as in a molecular ion, this method can overstate four-phonon scattering. Hydrogen's zero-point motion is large, and its effect on the force constants is left out. In our test, r²SCAN gave LiH 1.5 times its measured conductivity, and NaH 3 times a pressed pellet's.", "A separate calculation of its harmonic spectrum, by frozen waves, found no imaginary mode at its own wavevectors.", "The remaining notes are on the crystal's structure and ground state.", "The crystal's strongest bonds, judged by their lengths, formed layers before its relaxation, and now form a three-dimensional network.", "The magnetic order is undecided, since the lowest states are too close to rank with confidence.", "The gap depends on the order: in r²SCAN+U+rVV10 and on the same k-points, another state, with opposed spins and no net moment, has a gap that is 0.06 eV wider."]}, "run_times": {"this_property": ["Drawing of randomly displaced supercells: 6 s on 4 vCPUs (AMD EPYC).", "r²SCAN+U+rVV10 single point, 146 runs (spin-polarised): from 12 s (93 atoms, 2 k-points) to 77 s (155 atoms, 2×2×2 k-mesh) on 16 vCPUs, summing to 74 min.", "PBEsol+U single point (31 atoms, 36 k-points, spin-polarised): 10 s on 16 vCPUs (AMD EPYC).", "PBEsol+U relaxation, 2 runs (31 atoms, spin-polarised): 33 s (120 k-points, 2 steps) and 49 s (36 k-points, 14 steps) on 16 vCPUs (AMD EPYC).", "PBEsol+U single point with band energies, 2 runs (31 atoms, 120 k-points, spin-polarised): 32 s (bands at 52 k-points) and 52 s (bands at 127 k-points) on 16 vCPUs (AMD EPYC).", "PBEsol+U DFPT permittivity and Born charges with their ground state (31 atoms, 36 k-points, further k-points of its own for the field's response, spin-polarised): 65 s on 16 vCPUs (AMD EPYC).", "phono3py and FourPhonon, phonon Boltzmann transport with three-phonon scattering and randomly sampled four-phonon processes, after a fit of force constants to given forces (31 atoms, 175 three-phonon q-points): 28 min on 32 vCPUs (AMD EPYC).", "Together these used 36 vCPU-hours."]}}